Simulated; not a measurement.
{"formula": "GdTeBr", "space_group": "Pmmn", "property": "effective masses", "method": {"name": "r²SCAN+rVV10 without spin–orbit coupling or phonons, as the bare bands' conductivity masses, averaged over each edge's carriers at 300 K", "program": "The DFT code and BoltzTraP2 26.3.1"}, "notes": ["The layers lie in the ab plane.", "A carrier's mass is the harmonic mean over directions.", "The distance to the next band is the least at one k-point, among the states within 0.1 eV of the edge.", "Spin–orbit coupling on its heavy atoms can change the masses markedly.", "The moments are held in their order, which a real crystal may have lost at 300 K. Another order, even of nearly the same energy, can halve or double a heavy mass.", "The remaining notes are on the crystal's structure and ground state.", "The gap in r²SCAN+rVV10 is typically 20 to 30% too narrow, by our tests.", "With spin–orbit coupling a gap in r²SCAN+rVV10 is usually too narrow, so it needn't be nearer the real one than the gap without.", "r²SCAN+rVV10 can choose the wrong magnetic order, or give one to a crystal that really has none."], "caution": "Some of these results are doubtful; see the notes after them.", "structure": {"origin_choice": 2, "cell": {"a": 4.27, "b": 6.119, "c": 8.14}, "sites": [["Gd", "2a", 0.25, 0.25, 0.1525], ["Te", "2b", 0.25, 0.75, 0.1252], ["Br", "2b", 0.25, 0.75, 0.6172]], "relaxed_in": "r²SCAN+rVV10", "starting_structure": "a calculated one, made by putting other elements into a structure from the Materials Project or the Crystallography Open Database and relaxing it with the learned potential PET-OMat"}, "values": {"electron_mass_mₑ": 3.0, "electron_masses_by_direction_mₑ": {"along b": 2.2, "along a": 2.9, "along c": 5.3}, "electron_mass_within_layers_mₑ": 2.5, "electron_density_of_states_mass_mₑ": 4.3, "effective_density_of_conduction_states_at_300_K_per_cm3": 2.2e+20, "distance_to_the_next_conduction_band_of_its_spin_eV": 0.0, "hole_mass_mₑ": 0.61, "hole_masses_by_direction_mₑ": {"along a": 0.29, "along b": 0.68, "along c": 17}, "hole_mass_within_layers_mₑ": 0.41, "hole_density_of_states_mass_mₑ": 1.2, "effective_density_of_valence_states_at_300_K_per_cm3": 3.2e+19, "distance_to_the_next_valence_band_of_its_spin_eV": 0.32}, "ground_state": {"method": "r²SCAN+rVV10", "program": "dft", "energy_above_hull_meV_per_atom": 30, "magnetic_order": "antiferromagnetic"}, "notes_on_the_results": {"notes": ["The magnetic cell is twice as large as the crystal's primitive cell. That folds the bands, so the next band can be the same one, brought from another wavevector."], "on_the_method": {"known_error": "We have no test on magnets or on bands as narrow as its electrons', whose masses depend strongly on the functional, and whose real carriers often hop as small polarons."}}, "run_times": {"this_property": ["r²SCAN+rVV10 single point with band energies, 7 runs (12 atoms, 90 k-points, spin-polarised): from 20 s (bands at 1 k-point) to 3.0 min (bands at 320 k-points) on 16 vCPUs, summing to 11 min.", "BoltzTraP2, band interpolation and Boltzmann transport (12 atoms, 36 bands, 802 irreducible k-points): 49 s on 4 vCPUs (AMD EPYC).", "Together these used 2.9 vCPU-hours."]}}